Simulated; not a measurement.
{"formula": "Ge2TeS", "space_group": "P2_1/m", "property": "surface energy and band edges", "of": {"face": "(0 1 2)", "termination": "Ge, with S (out of TeS) at 0.19 Å, Te (out of TeS) at 0.34 Å and Ge at 0.73 Å beneath it as cut"}, "method": {"name": "r²SCAN on a slab", "program": "dft"}, "notes": ["The cut isn't flat, but goes round some atoms.", "The cut breaks 8.6 Ge–Te (2.77 Å) and 5.8 Ge–S (2.54 to 3.12 Å) bonds per nm², besides 2.9 Ge–Te (3.40 Å) contacts, for the two new faces together.", "The slab is bare and stoichiometric. A learned potential (PET-OMat) chose its cut and starting positions, from which r²SCAN relaxed it, with its middle held.", "The values leave out spin–orbit coupling."], "caution": "Some of these results are doubtful; see the notes after them.", "structure": {"cell": {"a": 5.981, "b": 4.016, "c": 8.498, "beta": 98.33}, "sites": [["Ge", "2e", 0.226, 0.25, 0.4589], ["Ge", "2e", 0.2253, 0.25, 0.9159], ["Te", "2e", 0.7213, 0.25, 0.8564], ["S", "2e", 0.8316, 0.25, 0.3676]], "relaxed_in": "r²SCAN", "starting_structure": "a calculated one from the Alexandria database", "slab": {"atoms": 32, "thickness_A": 11.6, "surface_cell": {"a": 5.98, "b": 11.69, "gamma": 96.0}}}, "values": {"surface_energy_J_per_m2": null, "ionisation_energy_eV": null, "electron_affinity_eV": null}, "ground_state": {"method": "r²SCAN", "program": "dft", "energy_above_hull_meV_per_atom": 106, "magnetic_order": "none"}, "notes_on_the_results": {"notes": ["More than 3.5 Å below the face, neighbouring atoms move 0.9 Å against each other as the slab relaxes, so it may no longer be a piece of this crystal. So its figures are unreliable, and none is given as a value.", "The remaining notes are on the crystal's structure and ground state.", "Without spin–orbit coupling, a narrow gap in r²SCAN of a compound of Sb, Te, Hg or Tl can be too wide as well as too narrow."], "on_the_method": {"known_error": "None applies, since it gives no value."}}, "run_times": {"this_property": ["The learned potential PET-OMat, first guess at the structure, which DFT may not use (8 atoms): 10 s on 4 vCPUs (AMD EPYC).", "The learned potential PET-OMat, screening and relaxations of candidate slabs, 4 runs (at most 128 atoms): from 35 s (1 face) to 2.2 min (14 faces) on 16 vCPUs, summing to 4.9 min.", "r²SCAN relaxation in a fixed cell, 9 runs (cell with vacuum): from 19 s (16 atoms, 24 k-points, 6 steps) to 89 s (48 atoms, 8 k-points, 11 steps) on 16 vCPUs (AMD EPYC), summing to 5.7 min.", "r²SCAN single point, 10 runs (cell with vacuum): from 12 s (24 atoms, 21 k-points) to 33 s (48 atoms, 15 k-points) on 16 vCPUs (AMD EPYC), summing to 3.3 min.", "r²SCAN single point, 7 runs: from 8 s (8 atoms, 140 k-points) to 27 s (24 atoms, 8 k-points, cell with vacuum) on 4 vCPUs (AMD EPYC), summing to 2.0 min.", "r²SCAN single point with band energies, 4 runs (cell with vacuum): from 33 s (32 atoms, 21 k-points, bands at 21 k-points) to 65 s (48 atoms, 15 k-points, bands at 22 k-points) on 16 vCPUs (AMD EPYC), summing to 3.0 min.", "r²SCAN single point with band energies, 2 runs (8 atoms, bands at 1 k-point): 7 s (80 k-points) and 8 s (105 k-points) on 4 vCPUs (AMD EPYC).", "HSE06 single point with band energies (8 atoms, 80 k-points, bands at 10 k-points): 34 s on 16 vCPUs (Intel Xeon).", "HSE06 single point, 3 runs (cell with vacuum): from 24 s (16 atoms, 12 k-points) to 61 s (24 atoms, 8 k-points) on 16 vCPUs (AMD EPYC), summing to 2.4 min.", "Together these used 5.5 vCPU-hours.", "These runs were for 5 cuts of its faces together."]}}